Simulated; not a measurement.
{"title": "HF breaking the Si–O back bond of (*O)₃SiF, on amorphous SiO₂ with 4.1 F per nm², at site 1", "sort": "cleavage of a back bond", "process": "chemical etching, by neutral molecules or atoms in a vacuum, with no ions, light or solvent", "equation": "(*O)₃SiF + HF(g) → (*O)₂SiF₂ + *OH", "notation": "A star marks an atom that is bound to the rest of the solid, a dot a dangling bond, and (g) one molecule or atom in the gas.", "surface": "amorphous SiO₂ with 4.1 F per nm². The values are those of this slab's site 1 alone, and a glass's other sites can differ widely, even with the same formula.", "molecules": ["HF, hydrogen fluoride"], "series": [{"series": "A molecule breaks one of a surface atom's bonds (the proton's relay: none; the surface: amorphous SiO₂ with 4.1 F per nm²; the site: 1; the bond: to *O (a back bond); the atom's end groups: F; the atom's bonds to the solid: 3)", "what_changes": "the etchant", "here": "HF"}, {"series": "A molecule breaks one of a surface atom's bonds (the etchant: HF; the surface: amorphous SiO₂ with 4.1 F per nm²; the site: 1; the bond: to *O (a back bond); the atom's end groups: F; the atom's bonds to the solid: 3)", "what_changes": "the proton's relay", "here": "none"}, {"series": "A molecule breaks one of a surface atom's bonds (the etchant: HF; the proton's relay: none; the atom's end groups: F; the atom's bonds to the solid: 3; the kind of bond: one to the solid)", "what_changes": "the surface and its site, and where an atom has unlike bonds the one that breaks", "here": "amorphous SiO₂ with 4.1 F per nm²; site 1; (*O)₃SiF; bond to *O (a back bond)"}, {"series": "A molecule breaks one of a surface atom's bonds (the etchant: HF; the proton's relay: none; the surface: amorphous SiO₂ with 4.1 F per nm²; the site: 1; the atom's end groups at first: F; the kind of bond: one to the solid; the earlier steps' gas: HF)", "what_changes": "the number of earlier steps on that atom", "here": "0, (*O)₃SiF, bond to *O (a back bond)"}], "method": {"slab": "The slab was cut from a glass that the learned potential PET-MAD-S 1.6 quenched from the melt, and that r²SCAN+rVV10 relaxed to zero stress. Its lower part is held, and the cut bonds there are capped with H or OH. That potential chose which silanols to condense, and annealed the top, and r²SCAN+rVV10 then chose among several forms. F took the place of every silanol's OH, and one Si bears two. For this record DFT relaxed all but the 34 held atoms of the slab's 95 (Si₂₉H₆O₅₄F₆), in a periodic cell of 12.05 by 12.04 Å at 91° (1.45 nm²) that is 25 Å high. The cell's sides and the held atoms' places were set beforehand, with our DFT code, another plane-wave PAW code.", "dft": "Plane-wave PAW DFT in VASP 6.6.1, with a cutoff of 500 eV, the Γ point alone, Gaussian smearing of 0.01 eV and a dipole correction. Each gas is one molecule in a box, at the same cutoff. The PAW datasets are VASP's F_GW_new, H_GW, O_GW_new and Si, whose projectors are applied in real space on slabs. Structures were converged on r²SCAN+rVV10's own forces, to 0.03 eV/Å unless a doubt says otherwise, by our optimiser, in which a learned potential only chooses the next point. Each energy is then a single point from a fresh start, with its total moment held at a whole number. Where a closed shell on a slab had orbitals that polarise easily, or a narrow gap, a start with opposed moments was tried too, and a triplet if that won, if the gap was narrow or, in r²SCAN+rVV10, if one atom had filled and empty levels close together. A molecule with a small gap was tried at other total moments. Other methods began from r²SCAN+rVV10's moments, and on a slab kept an open shell's total. The lowest state is given, and that search can miss a lower one. The values in HSE06-D3(BJ), rev-vdW-DF2 and RPBE are such single points on r²SCAN+rVV10's structures, and not those methods' own minima or saddles. RPBE has no dispersion term, so can put a state that dispersion binds, as it does a large adsorbed molecule, far too high. Short launches in RPBE start each run, seed its spins, and print the charges of r²SCAN+rVV10's orbitals, which they then hold still. Their energies and forces, of which VASP can warn, aren't used. HSE06's exact exchange is on VASP's coarser grid (PRECFOCK = Fast), which by an estimate puts about 1% of such cases off by 0.02 to 0.05 eV, or over 10% of a small value.", "search": "Paths were searched with the potential PET-MAD (PET-MAD-S 1.6, learned from r²SCAN without spin), with D3(BJ) added. From 3 choices of reacting atoms it relaxed 103 poses with the bonds half made, tried to climb from 9 of them to saddles, and drove the bonds from 10 other starts, and found 19 paths, repeats included. 7 of the lowest paths were then tried in DFT. The record gives one that runs downhill from the gas if there is one, and otherwise the lowest, preferring those without side reactions. Each saddle has a negative curvature in DFT, and was followed down on both sides. A lower path, or another reaction altogether, may exist. Any barrier between the gas and the path's start wasn't searched for in DFT. Beside those counts, a second search from 25 new starts, with another learned potential, offered DFT two further paths. The path that is given came from it. The lowest product was also sought by a second search, from new starts.", "clusters": "A value “on a cluster” is the slab's in HSE06-D3(BJ), plus the named method's less HSE06-D3(BJ)'s on H6F2O3Si2, which is cut from each structure around the reacting atoms, with H on its 5 cut bonds. A gas is its own cluster. Those runs are PySCF's, all-electron and scalar-relativistic (X2C), with density fitting and no counterpoise correction. The functionals are in x2c-TZVPPall with added diffuse functions, and the VV10 and rVV10 terms are evaluated on densities that were converged without them. CCSD(T) is on restricted Hartree–Fock orbitals in x2c-TZVPPall, with a frozen core, and without the empty natural orbitals that MP2 and HSE06 hardly fill. MP2 adds those orbitals and the step to x2c-QZVPPall with diffuse functions, without extrapolating. Whatever the cluster leaves out, such as most of a molecule's binding by dispersion, stays the hybrid's. As a test of the cut, the change from r²SCAN+rVV10 to HSE06-D3(BJ) in the barrier differs by 0.04 eV between cluster and slab, or 3% of that value. In six steps of deposition, ωB97M-V's values on a cluster lay a mean 0.07 eV (6%) from its values on the whole slab in our DFT code, mostly binding more, and 0.19 eV (25%) for one adsorption.", "zero_point_terms": "They are harmonic, from the vibrations of 8 atoms at and around the reacting bonds, with all the others held. DFT's are from central differences of 0.03 Å, which soften the turning of an X–H, so that a free H₂'s or HF's reads up to about 200i cm⁻¹. "}, "known_errors": ["Where 17 saddles from the same search were set against experiments, mostly for small molecules on silicon and metals, r²SCAN+rVV10's energy from the gas was off by 0.38 eV on average (70% of their mean size), and too low in 16. Against seven measured activation energies of eliminations from silanes, halodisilanes and germanes in the gas, r²SCAN+rVV10 with zero-point terms was off by 0.18 eV on average (8%), and missed our mark on the changes between like reactions (0.28 eV off, or about 100% of their mean size). On those molecules ωB97M-V (7%) and CCSD(T) (5%) met our marks. The highest step of one atom's removal didn't predict the measured activation energies of eight whole etches of Si and SiO₂, and missed our mark. Three of those, all by halogens or their atoms, had a stage for which no path to a stable product was found, and the other five were off by 0.8 eV on average (about 80%). These checks, and any counts of repeated searches, are from calculations in our DFT code, another code. The quickest 26 of 28 steps that were searched afresh in both codes had the same sort of outcome, though in one a search found only a part of the path. Their r²SCAN+rVV10 barriers and other energies differed by a mean 0.018 eV (under 2%), and by at most 0.05 eV but for two reaction energies (0.13 and 0.28 eV), whose searches probably found different products. The other 2 weren't compared.", "In a random 44 steps with a whole barrier, a harder search from another seed moved that by a mean 0.04 eV (3%), and lowered no highest saddle by over 0.05 eV, but in two it found only a barrier 0.3 or 0.5 eV (5 or 48%) higher. Of eight with a partial or stray path, it lowered one by 1.05 eV (75% of those barriers' mean). Of 11 with no barrier, it gave a saddle in one. ", "Energies are electronic ones, extrapolated to no smearing, with no zero-point, thermal or entropy terms and no spin–orbit coupling. They hold for this slab and coverage, and the slab's size wasn't varied for this case."], "reacting_bonds": {"mechanism_searched": "The reacting Si atom gains F, and the O atom from which it parts gains H.", "site_and_mechanism": "directly", "bonds_to_form": ["Si74–F96", "O63–H97"], "bonds_to_break": ["F96–H97", "Si74–O63"]}, "outcome": "One saddle was found on the path.", "values": [{"quantity": "barrier", "definition": "The energy of the saddle less that of the path's start.", "eV": {"r²SCAN+rVV10": 1.23, "CCSD(T) on a cluster": 1.4, "HSE06-D3(BJ)": 1.29, "rev-vdW-DF2": 1.16, "RPBE": 1.21, "ωB97M-V on a cluster": 1.29}, "agreement": "The slab's 3 methods with dispersion span 0.13 eV, or 11% of r²SCAN+rVV10's value.", "zero_point_term_to_add_eV": {"r²SCAN+rVV10": -0.06}}, {"quantity": "saddle's energy from the gas", "definition": "The energy of the saddle less that of the reactants apart. It's negative where the saddle lies below the gas's level.", "eV": {"r²SCAN+rVV10": 0.9, "CCSD(T) on a cluster": 1.16, "HSE06-D3(BJ)": 1.03, "rev-vdW-DF2": 0.89, "RPBE": 1.25, "ωB97M-V on a cluster": 1.03}, "agreement": "The slab's 3 methods with dispersion agree on the sign, and span 0.14 eV, or 16% of r²SCAN+rVV10's value. RPBE, without dispersion, has the same sign as r²SCAN+rVV10.", "zero_point_term_to_add_eV": {"r²SCAN+rVV10": 0.0}}, {"quantity": "reverse barrier", "definition": "The energy of the saddle less that of the path's end.", "eV": {"r²SCAN+rVV10": 2.13, "CCSD(T) on a cluster": 2.34, "HSE06-D3(BJ)": 2.21, "rev-vdW-DF2": 2.06, "RPBE": 2.48, "ωB97M-V on a cluster": 2.22}, "agreement": "The slab's 3 methods with dispersion span 0.15 eV, or 7% of r²SCAN+rVV10's value.", "zero_point_term_to_add_eV": {"r²SCAN+rVV10": -0.07}}, {"quantity": "largest rise", "definition": "Each method's own largest rise from one state to a later one, between the reactants and the products, among the states that it calculated. In r²SCAN+rVV10 it's from the path's start to the saddle.", "eV": {"r²SCAN+rVV10": 1.23, "CCSD(T) on a cluster": 1.4, "HSE06-D3(BJ)": 1.29, "rev-vdW-DF2": 1.16, "RPBE": 1.25, "ωB97M-V on a cluster": 1.29}, "agreement": "The slab's 3 methods with dispersion span 0.13 eV, or 11% of r²SCAN+rVV10's value.", "zero_point_term_to_add_eV": {"r²SCAN+rVV10": -0.06}}, {"quantity": "adsorption energy"}, {"quantity": "reaction energy", "definition": "The energy of the path's end less that of the reactants apart. It's negative where the step releases energy. The product is the minimum in which this path ends, and may not be the lowest.", "eV": {"r²SCAN+rVV10": -1.23, "CCSD(T) on a cluster": -1.17, "HSE06-D3(BJ)": -1.19, "rev-vdW-DF2": -1.17, "RPBE": -1.23, "ωB97M-V on a cluster": -1.19}, "agreement": "The slab's 3 methods with dispersion agree on the sign, and span 0.06 eV, or 5% of r²SCAN+rVV10's value. RPBE, without dispersion, has the same sign as r²SCAN+rVV10.", "zero_point_term_to_add_eV": {"r²SCAN+rVV10": 0.07}}, {"quantity": "reaction energy to the lowest product found", "definition": "The same equation's energy, to the lowest product of a separate search over sites and conformers, which a learned potential proposed and DFT relaxed. No path to that product was calculated. This case's series take this value. Its route or site: directly. In it Si74 is bonded to F96, F94, O77 and O63; O78 is bonded to H97 and Si71; F96 is bonded to Si74; H97 is bonded to O78.", "eV": {"r²SCAN+rVV10": -1.33, "HSE06-D3(BJ)": -1.34, "rev-vdW-DF2": -1.28, "RPBE": -1.31}, "agreement": "The slab's 3 methods with dispersion agree on the sign, and span 0.06 eV, or 5% of r²SCAN+rVV10's value. RPBE, without dispersion, has the same sign as r²SCAN+rVV10."}], "states": {"about": "All of these are r²SCAN+rVV10's, unless a key names another method. An atom's number is its place in the cell, and a bonded neighbour is any atom within about 1.3 times the sum of the covalent radii, which at a saddle can be a mere contact. Energies count from the surface before the step, with any arriving gas far away. An imaginary wavenumber is from DFT's curvature along a direction that the optimiser's model gave, so its size is roughly a lower limit. Stiff vibrations are the harmonic ones above 1300 cm⁻¹, of the atoms around the reacting bonds alone. A slab's gap and edges are those of the whole thin slab at its k-points, surface states and underside included, so they aren't the material's own. Where a molecule has no bound empty level, its LUMO is a state of its box. The dipole is the whole cell's, and is positive where its positive end is on top. Bader's charges are from VASP's smooth valence density, in basins that critic2 found, and in tests lay up to 0.23 e from those of our DFT code (about 6% of Si's, and 10% of H's). ", "in_order": [{"state": "the surface before the step", "is": "a minimum", "lengths_Å": {"Si74–O63": 1.64}, "bonded_neighbours_Å": {"O63": "Si48 1.62, Si74 1.64", "Si74": "F94 1.56, O77 1.61, O78 1.62, O63 1.64"}, "bader_charges_e": {"O63": -1.62, "Si74": 3.26}, "gap_eV": {"r²SCAN+rVV10": 6.49, "HSE06-D3(BJ)": 7.63}, "band_edges_from_the_vacuum_eV": {"r²SCAN+rVV10": {"highest_filled": -8.84, "lowest_empty": -2.35}, "HSE06-D3(BJ)": {"highest_filled": -9.82, "lowest_empty": -2.19}}, "dipole_e_Å": -0.9, "angles_deg": {"Si74–O63–Si48": 125}}, {"state": "the arriving gas", "is": "a molecule of HF", "lengths_Å": {"F96–H97": 0.92}, "stiff_vibrations_per_cm": [4055], "bonded_neighbours_Å": {"F96": "H97 0.92", "H97": "F96 0.92"}, "bader_charges_e": {"F96": -0.77, "H97": 0.77}, "homo_lumo_gap_eV": {"r²SCAN+rVV10": 9.72, "HSE06-D3(BJ)": 10.73}}, {"state": "the path's start", "is": "a minimum", "lengths_Å": {"Si74–F96": 3.69, "O63–H97": 1.8, "F96–H97": 0.94, "Si74–O63": 1.65}, "stiff_vibrations_per_cm": [3723], "bonded_neighbours_Å": {"O63": "Si48 1.64, Si74 1.65", "Si74": "F94 1.56, O77 1.61, O78 1.61, O63 1.65", "F96": "H97 0.94", "H97": "F96 0.94"}, "bader_charges_e": {"O63": -1.62, "Si74": 3.26, "F96": -0.81, "H97": 0.78, "sum over the atoms from the gas": -0.03}, "gap_eV": {"r²SCAN+rVV10": 6.48, "HSE06-D3(BJ)": 7.63}, "dipole_e_Å": -0.84}, {"state": "the saddle", "is": "a saddle", "energy_eV": 0.9, "lengths_Å": {"Si74–F96": 1.87, "O63–H97": 1.15, "F96–H97": 1.2, "Si74–O63": 1.81}, "angles_deg": {"H97–F96–Si74": 78, "O63–Si74–F96": 71, "F96–H97–O63": 129, "Si74–O63–H97": 82}, "imaginary_wavenumber_per_cm": 649, "stiff_vibrations_per_cm": [1989], "bonded_neighbours_Å": {"O63": "H97 1.15, Si48 1.65, Si74 1.81", "Si74": "F94 1.58, F96 1.87, O77 1.62, O78 1.66, O63 1.81", "F96": "H97 1.20, Si74 1.87", "H97": "O63 1.15, F96 1.20"}, "bader_charges_e": {"O63": -1.56, "Si74": 3.27, "F96": -0.79, "H97": 0.7, "sum over the atoms from the gas": -0.09}, "gap_eV": {"r²SCAN+rVV10": 6.46, "HSE06-D3(BJ)": 7.61}, "dipole_e_Å": -1.11}, {"state": "the path's end", "is": "a minimum", "energy_eV": -1.23, "lengths_Å": {"Si74–F96": 1.57, "O63–H97": 0.96, "F96–H97": 3.59, "Si74–O63": 4.02}, "stiff_vibrations_per_cm": [3863], "bonded_neighbours_Å": {"O63": "H97 0.96, Si48 1.61", "Si74": "F96 1.57, F94 1.57, O78 1.60, O77 1.61", "F96": "Si74 1.57", "H97": "O63 0.96"}, "bader_charges_e": {"O63": -1.46, "Si74": 3.28, "F96": -0.83, "H97": 0.67, "sum over the atoms from the gas": -0.16}, "gap_eV": {"r²SCAN+rVV10": 6.51, "HSE06-D3(BJ)": 7.67}, "dipole_e_Å": -0.89}]}, "structures": {"about": "Positions in Å of the reacting groups and the atoms that hold them, with the vacuum along +z. The minima and saddles are r²SCAN+rVV10's. The slab is periodic in its plane, so two bonded atoms may be printed a cell apart.", "the path's start": "Si48 7.62 2.43 11.96; O63 7.06 2.80 13.46; Si74 7.38 1.91 14.81; O77 6.19 0.83 14.94; O78 8.76 1.08 14.83; F94 7.29 2.89 16.03; F96 4.41 3.12 12.98; H97 5.30 3.14 13.28", "the saddle": "Si48 7.65 2.43 11.92; O63 7.07 2.75 13.43; Si74 7.30 1.95 15.04; O77 6.16 0.81 15.09; O78 8.61 1.01 14.61; F94 7.85 2.46 16.44; F96 6.04 3.31 15.20; H97 6.29 3.35 14.03", "the path's end": "Si48 7.52 2.58 11.97; O63 6.84 3.33 13.23; Si74 8.06 0.77 16.09; O77 6.92 0.35 15.02; O78 9.51 0.28 15.63; F94 7.73 0.12 17.47; F96 8.00 2.32 16.25; H97 5.92 3.17 13.45"}, "notes_on_the_results": {"doubts": ["This is one patch of 1.5 nm² of one glass, whose sites differ from each other and from other patches'. It has strained small rings, and hollows about 5 Å deep. Its highest filled level lies at its back."]}, "run_times": ["search for the lowest product with the learned potential PET-MAD and D3(BJ) (97 atoms): 467 s on 16 vCPUs (AMD EPYC).", "search for the step's paths with the learned potential PET-MAD and D3(BJ) (97 atoms): 1,339 s on 16 vCPUs (AMD EPYC).", "starts for a second search with the learned potential PET-MAD and D3(BJ) (97 atoms): 222 s on 8 vCPUs (Intel Xeon).", "searches for saddles and their ends with a learned potential, and not DFT (97 atoms): 66 s on one shared H100.", "single points on a second search's paths with the learned potential PET-MAD and D3(BJ) (97 atoms): 78 s on 4 vCPUs (AMD EPYC).", "first guesses at the step's saddles with the learned potential PET-MAD and D3(BJ) (97 atoms): 384 s on 16 vCPUs (AMD EPYC).", "relaxations with a learned potential, and not DFT (97 atoms): 49 s on one shared H100.", "checks of the proposed structures with the learned potential PET-MAD and D3(BJ) (97 atoms): 27 s on 8 vCPUs (Intel Xeon).", "single points of a molecule or a capped cluster in HSE06-D3(BJ), ωB97M-V, r²SCAN+rVV10, in a triple-zeta basis, in PySCF, 5 runs (2 to 13 atoms): 10 to 88 s each on 8 vCPUs (AMD EPYC, Intel Xeon).", "CCSD(T) of a molecule or a capped cluster in a triple-zeta basis, with MP2 in a quadruple-zeta one, in PySCF, 2 runs (2 to 11 atoms): 10 to 88 s each on 8 vCPUs (AMD EPYC, Intel Xeon).", "CCSD(T) of a molecule or a capped cluster in a triple-zeta basis, with MP2 in a quadruple-zeta one, in PySCF, 3 runs (13 atoms): 109 to 210 s each on 16 vCPUs (AMD EPYC)."]}